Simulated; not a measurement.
{"formula": "Tl2ThU3O12", "space_group": "R-3m", "property": "effective masses", "method": {"name": "r²SCAN without spin–orbit coupling or phonons, as the bare bands' conductivity masses, averaged over each edge's carriers at 300 K", "program": "The DFT code and BoltzTraP2 26.3.1"}, "notes": ["A carrier's mass is the harmonic mean over directions.", "The distance to the next band is the least at one k-point, among the states within 0.1 eV of the edge.", "A density-of-states mass gives the effective density of states at 300 K, and can lie under the conductivity mass where a band isn't parabolic.", "In reality an actinide's 5f bands are much changed by spin–orbit coupling and by correlation, which are left out, so the figures for any edge that is made of them are only a rough guide.", "Coordinates of k are in the reciprocal axes of the conventional cell.", "The remaining notes are on the crystal's structure and ground state.", "Where empty 5f levels set the gap, that in r²SCAN can be far narrower than a hybrid functional's, and we haven't tested it against measurement.", "With spin–orbit coupling a gap in r²SCAN is usually too narrow, so it needn't be nearer the real one than the gap without."], "caution": "Some of these results are doubtful; see the notes after them.", "values": {"electron_mass_mₑ": 19, "electron_masses_by_direction_mₑ": {"in the ab plane": 16, "along c": 31}, "electron_density_of_states_mass_mₑ": 9.6, "effective_density_of_conduction_states_at_300_K_per_cm3": 7.4e+20, "conduction_bottom_at": "zone-boundary point k = (0, 0, 1.5)", "distance_to_the_next_conduction_band_eV": 0.01, "hole_mass_mₑ": 2.9, "hole_masses_by_direction_mₑ": {"in the ab plane": 2.4, "along c": 4.6}, "hole_density_of_states_mass_mₑ": 5.4, "effective_density_of_valence_states_at_300_K_per_cm3": 3.1e+20, "valence_top_at": "zone-boundary point k = (0.5, 0, 0.5)", "distance_to_the_next_valence_band_eV": 0.0}, "structure": {"cell": {"a": 8.077, "c": 19.759}, "sites": [["Tl", "6c", 0, 0, 0.3132], ["Th", "3a", 0, 0, 0], ["U", "9d", 0.5, 0, 0.5], ["O", "18h", 0.1182, 0.8818, 0.187], ["O", "18h", 0.1353, 0.8647, 0.9327]], "relaxed_in": "r²SCAN", "starting_structure": "a calculated one from the Alexandria database"}, "ground_state": {"method": "r²SCAN", "program": "dft", "energy_above_hull_meV_per_atom": 77, "magnetic_order": "none"}, "notes_on_the_results": {"on_the_method": {"known_error": "We have no test on bands as narrow as its electrons', whose masses depend strongly on the functional, and whose real carriers often hop as small polarons."}}, "run_times": {"this_property": ["r²SCAN single point with band energies (18 atoms, 3×3×3 k-mesh, bands at 19 k-points): 27 s on 4 vCPUs (Intel Xeon).", "r²SCAN single point with band energies, 4 runs (18 atoms, 3×3×3 k-mesh): from 15 s (bands at 136 k-points) to 54 s (bands at 320 k-points) on 16 vCPUs (Intel Xeon), summing to 2.1 min.", "BoltzTraP2, band interpolation and Boltzmann transport (18 atoms, 13 bands, 341 irreducible k-points): 7 s on 4 vCPUs (AMD EPYC).", "Together these used 36 vCPU-minutes."]}}